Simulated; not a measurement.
{"formula": "NdOCl", "space_group": "P4/nmm", "property": "electronic permittivity and Born charges", "method": {"name": "HSE06 perturbation theory, with the ions held, on the structure from r²SCAN", "program": "our DFT code", "known_error": "In our tests of HSE06 on 19 crystals without moments, the electronic permittivity was typically 2% from the measured one, and at worst 35% too low, but no tested crystal had 4f in the core."}, "notes": ["The indices and the reflectance, at normal incidence, hold well below the gap and above the vibrations, and the polarisability is by Clausius and Mossotti's relation. A single permittivity is a mean over directions, and the single index and the reflectance follow from the mean electronic permittivity. The principal indices are listed lowest first, and the birefringence is their spread.", "Tensors have x along a and y in the plane of a and b, and a Born tensor is that of the atom at its site's listed position, with a row for each direction of the field.", "The structure's stability wasn't tested in HSE06.", "The remaining notes are on the crystal's structure and ground state.", "Nd is calculated as trivalent, with its 4f electrons held in the core, so their moment and levels are left out. Its PAW file is pslibrary's, regenerated with an added f projector that was set by agreement with VASP.", "The gap in r²SCAN is usually too narrow, but the 4f levels that are left out, above all Pr's and Tb's, can really lie inside a wide gap, and make the real one narrower still."], "structure": {"origin_choice": 2, "cell": {"a": 4.051, "c": 6.805}, "sites": [["Nd", "2c", 0.25, 0.25, 0.1739], ["O", "2a", 0.75, 0.25, 0], ["Cl", "2c", 0.25, 0.25, 0.6284]], "relaxed_in": "r²SCAN", "starting_structure": "a measured one from the Crystallography Open Database"}, "values": {"electronic_permittivity": 3.92, "refractive_index": 1.98, "principal_refractive_indices": [1.942, 1.998, 1.998], "birefringence": 0.056, "reflectance_below_the_gap": 0.108, "electronic_polarisability_Å3_per_formula_unit": 6.57, "electronic_permittivity_tensor": [[3.99, 0, 0], [0, 3.99, 0], [0, 0, 3.77]], "born_charges_e": [{"site": "Nd", "mean": 3.97, "tensor": [[4.19, 0, 0], [0, 4.19, 0], [0, 0, 3.55]]}, {"site": "O", "mean": -2.59, "tensor": [[-2.84, 0, 0], [0, -2.84, 0], [0, 0, -2.09]]}, {"site": "Cl", "mean": -1.38, "tensor": [[-1.34, 0, 0], [0, -1.34, 0], [0, 0, -1.46]]}]}, "ground_state": {"method": "r²SCAN", "program": "our DFT code", "energy_above_hull_meV_per_atom": 0, "magnetic_order_without_4f_moments": "none"}, "run_times": {"this_property": ["Our DFT code, HSE06 single point (6 atoms, 36 k-points): 16 s on 16 vCPUs (AMD EPYC).", "Our DFT code, HSE06 DFPT permittivity and Born charges with their ground state (6 atoms, 36 k-points, 144-point k-mesh for the field's response in a reduced basis, 600-point k-mesh for the sum of the electric susceptibility, 18-point k-mesh for the exact exchange in that response): 4.2 min on 16 vCPUs (AMD EPYC).", "Together these used 71 vCPU-minutes."]}}